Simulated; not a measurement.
{"material": "amorphous Al₇₅Sr₂₅ oxide", "nominal_atomic_percent": {"Al": 31.58, "O": 57.89, "Sr": 10.53}, "how_its_cells_were_made": "The learned potential PET-MAD-S 1.6 cooled 6 melts of about 101 atoms (starting temperature 3300 to 3900 K) at 73 to 87 K/ps, with its pressure corrected to DFT's, to 45% of their starting temperature, and then to 300 K in a few ps. VASP, in r²SCAN+rVV10 without spin, then relaxed each glass's atoms and volume at 0 K. Springs kept the hot anions from pairing. So fast a quench leaves more disorder than a real glass has, and the composition may really crystallise or unmix.", "cell": "Number 3 of 6. One cell's values scatter about the glass's.", "atoms_in_the_cell": {"Al": 32, "O": 59, "Sr": 11}, "structure": {"method": "A learned potential's quench, last relaxed in r²SCAN+rVV10 by our DFT code.", "cubic_cell_side_angstrom": 11.022, "positions_angstrom": {"Al": [[6.02, 6.18, 2.9], [8.01, 8.24, 4.68], [8.22, 4.7, 1.62], [1.57, 7.17, 1.96], [1.87, 3.3, 9.98], [8.42, 8.6, 9.13], [7.06, 0.05, 10.6], [4.35, 6.85, 0.63], [6.79, 5.84, 10.06], [6.14, 5.71, 5.51], [10.39, 6.18, 3.57], [0.37, 9.24, 4.15], [1.82, 9.66, 1.67], [0.32, 8.48, 10.22], [9.13, 0.64, 8.28], [6.82, 2.74, 3.82], [1.93, 4.52, 1.77], [2.68, 3.74, 7.02], [5.36, 8.66, 9.61], [6.89, 0.13, 5.78], [2.91, 10.22, 5.6], [10.46, 2.81, 0.58], [9.95, 0.58, 5.76], [4.2, 3.88, 3.97], [0.96, 0.42, 10.58], [9.02, 6.54, 6.66], [1.44, 1.34, 7.57], [0.37, 4.56, 6.22], [10.07, 3.24, 3.65], [5.37, 8.5, 6.39], [4.12, 1.71, 5.95], [7.85, 2.92, 10.07]], "O": [[1.67, 9.02, 5.29], [9.43, 7.18, 5.07], [0.89, 8.37, 0.82], [10.63, 1.1, 0.41], [2.24, 10.75, 7.17], [2.92, 6.05, 1.32], [2.64, 3.89, 3.23], [8.92, 2.2, 8.92], [3.2, 0.74, 4.78], [9.61, 8.17, 10.33], [9.14, 7.94, 7.7], [0.27, 3.82, 10.44], [6.94, 9.29, 5.82], [6.51, 4.77, 2.03], [3.18, 2.01, 7.42], [6.8, 6.96, 4.29], [7.57, 10.49, 1.09], [10.72, 0.61, 7.4], [8.78, 3.36, 0.49], [0.98, 2.98, 6.79], [0.7, 10.37, 2.86], [10.66, 4.66, 4.58], [2.81, 8.46, 2.47], [5.5, 0.83, 6.58], [0.43, 7.61, 3.46], [10.15, 10.02, 5.13], [4.79, 5.53, 3.99], [5.16, 2.66, 3.12], [2.73, 4.22, 8.77], [6.58, 3.94, 5.12], [9.01, 5.93, 2.59], [7.2, 4.32, 9.23], [5.15, 5.64, 10.61], [0.63, 5.66, 2.12], [1.63, 1.59, 9.4], [8.37, 0.69, 6.63], [0.06, 3.07, 2.22], [8.12, 9.21, 3.3], [0.94, 7.33, 9.08], [8.12, 5.84, 0.16], [10.06, 5.2, 7.19], [2.26, 0.0, 0.69], [3.91, 3.46, 5.66], [5.59, 7.45, 1.77], [6.9, 7.69, 9.59], [1.95, 5.34, 6.38], [3.98, 7.99, 10.4], [5.6, 10.22, 10.28], [8.22, 10.41, 9.2], [4.93, 6.77, 6.37], [7.44, 5.88, 6.72], [10.26, 1.8, 4.61], [7.07, 0.96, 4.22], [8.4, 3.2, 3.07], [4.31, 9.23, 5.2], [6.61, 1.76, 10.49], [0.52, 10.08, 9.61], [4.85, 8.98, 7.98], [2.57, 3.3, 0.59]], "Sr": [[9.19, 0.28, 2.59], [0.37, 9.07, 7.33], [3.18, 6.57, 8.52], [5.76, 9.85, 2.79], [8.28, 7.98, 1.28], [4.06, 0.24, 8.79], [10.15, 5.71, 9.63], [3.0, 7.03, 4.71], [5.03, 3.38, 0.68], [8.0, 3.55, 7.01], [1.95, 1.56, 2.8]]}}, "density": {"method": "The volume that VASP's r²SCAN+rVV10 gave after the learned potential's quench.", "known_error": "It was 4% from the measured density (root mean square) in 45 oxide glasses and dense films.", "g_per_cm3": 3.44}, "thermal_conductivity": {"method": "Calculated by the harmonic theory of Allen and Feldman, in r²SCAN+rVV10 without spin, by our plane-wave PAW DFT code. That relaxed the cell's atoms again at its volume, to 0.003 eV/Å, and found its force constants by perturbation theory, at 500 eV and Γ. They were interpolated to 4×4×4 wavevectors, with the long-ranged forces of the Born charges. A mode's diffusivity sums its couplings to the others by the heat flux, and we gave that sum's delta function a Gaussian's standard deviation of 1.3 meV, which is four spacings of the lower half of the modes. The modes have Bose–Einstein statistics, and the structure is frozen at every temperature. Anharmonicity, the long free paths of sound waves, any electrons' heat and a film's interfaces are left out.", "known_error": "It usually reads low, and it failed its check on films. For about 55 bulk oxide glasses at room temperature, it gave a median 0.8 of the measured value, and 0.65 to 1.1 for eight in ten. About a quarter of those were measured as diffusivities, which we multiplied by our own heat capacities. For 19 oxide and nitride films the median was 0.8 too, but that range was 0.5 to 1.6, and it predicted the changes between one laboratory's films no better than assuming none. In–Zn and In–Ga–Zn oxides read 0.45 to 0.75, and no oxide of Hf or Zr could be checked. Other temperatures are nearly unchecked, and the cold values can be much lower still, as Si₃N₄'s was at 100 K.", "at_300_k_w_per_m_k": 0.965, "along_x_y_and_z_at_300_k_w_per_m_k": [0.85, 1.06, 0.979], "by_temperature_w_per_m_k": {"100 K": 0.436, "150 K": 0.637, "200 K": 0.783, "250 K": 0.888, "300 K": 0.965, "400 K": 1.06, "500 K": 1.12, "600 K": 1.16}}, "dielectric_response": {"method": "Perturbation theory in r²SCAN+rVV10 by our DFT code, on a shifted 2×2×2 mesh, with the ions' part from the harmonic modes at Γ. One soft mode can dominate that part in a cell.", "known_error": "These weren't themselves checked against measurements. In 356 oxide cells both constants were a median 2% above those of a method in VASP, whose static constant erred by about 25% against measured oxides. That one was 1.6 to 1.8 times too high for five of nine films with much La or Zr, and only 0.4 to 0.6 of the four highest measured constants, those of Nb₂O₅, SrTa₂O₆, LaLuO₃ and a bismuth borate.", "electronic_dielectric_constant": 2.8, "static_dielectric_constant": 9.33, "mean_born_charges_e": {"Al": 2.58, "O": -1.85, "Sr": 2.43}}, "run_times": ["r²SCAN+rVV10 relaxation, perturbation theory with a field and Allen–Feldman sums in our DFT code (102 atoms): 424 s on 16 vCPUs (AMD EPYC)."]}